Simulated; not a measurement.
{"formula": "Ba2NiTe4O10Cl2", "space_group": "P-1", "property": "electric field gradients and quadrupole couplings", "method": {"name": "r²SCAN+U (U = 2.4 eV on Ni)", "program": "our DFT code", "known_error": "In our tests on 74 crystals, none a known magnet or with a U, 83 quadrupole couplings lay typically 10% from the measured ones, but small ones can be far off, and in four salts with nearly degenerate d orbitals Fe's Mössbauer splittings were mostly 1.6 to 3 times too large."}, "notes": ["The gradients are for atoms at rest. Vzz is the tensor's principal value of largest size. A coupling is the size of eQVzz/h, for the isotope's tabulated quadrupole moment Q (Stone, IAEA, INDC(NDS)-0833, 2021). A site's number counts its element's sites in the structure's order.", "Spin–orbit coupling is left out, which can move the gradients at and beside Te. In our tests it moved some heavy elements' by next to nothing, and Bi's in Bi₂Se₃ by over half.", "The gradient at Ni is less sure than the known error says. In our repeats of gradients over 0.3 × 10²¹ V/m² that passed our other checks, our DFT code's and VASP's sizes differed by over a quarter at 17 of 48 sites of Ni and 12 of 44 of Ir, against 4% of all others.", "The gradients are those of the magnetic state, whose order, uneven filling of the orbitals or slight distortion can give a site a gradient or an asymmetry that the structure's symmetry forbids. Where it makes a site's atoms differ, the largest is given. An NQR line leaves out the hyperfine field of that order, which would split it.", "The remaining notes are on the crystal's structure and ground state.", "In our tests on oxides of divalent Mn or Ni, the gap in r²SCAN with a U was mostly too narrow, by up to 1.8 eV.", "r²SCAN+U can choose the wrong magnetic order, or give one to a crystal that really has none."], "values": {"sites": {"Ba": {"Vzz_1e21_V_per_m2": -4.62, "asymmetry": 0.77, "isotope": "137Ba", "quadrupole_coupling_size_MHz": 26.3, "highest_NQR_line_MHz": 14.4}, "Ni": {"Vzz_1e21_V_per_m2": 6.17, "asymmetry": 0.5, "isotope": "61Ni", "quadrupole_coupling_size_MHz": 24.2, "highest_NQR_line_MHz": 12.6}, "Te1": {"Vzz_1e21_V_per_m2": -55.0, "asymmetry": 0.57}, "Te2": {"Vzz_1e21_V_per_m2": -49.3, "asymmetry": 0.52}, "Cl": {"Vzz_1e21_V_per_m2": 5.18, "asymmetry": 0.23, "Vzz_axis": "towards a neighbouring Ni", "isotope": "35Cl", "quadrupole_coupling_size_MHz": 10.2, "highest_NQR_line_MHz": 5.16}, "O1": {"Vzz_1e21_V_per_m2": 11.8, "asymmetry": 0.2, "isotope": "17O", "quadrupole_coupling_size_MHz": 7.33, "highest_NQR_line_MHz": 2.18}, "O2": {"Vzz_1e21_V_per_m2": 10.8, "asymmetry": 0.43, "isotope": "17O", "quadrupole_coupling_size_MHz": 6.69, "highest_NQR_line_MHz": 1.94}, "O3": {"Vzz_1e21_V_per_m2": 11.0, "asymmetry": 0.31, "isotope": "17O", "quadrupole_coupling_size_MHz": 6.81, "highest_NQR_line_MHz": 2.0}, "O4": {"Vzz_1e21_V_per_m2": 9.95, "asymmetry": 0.18, "isotope": "17O", "quadrupole_coupling_size_MHz": 6.16, "highest_NQR_line_MHz": 1.84}, "O5": {"Vzz_1e21_V_per_m2": 10.7, "asymmetry": 0.7, "isotope": "17O", "quadrupole_coupling_size_MHz": 6.61, "highest_NQR_line_MHz": 1.84}}}, "structure": {"cell": {"a": 5.531, "b": 7.846, "c": 8.992, "alpha": 92.51, "beta": 101.71, "gamma": 111.06}, "sites": [["Ba", "2i", 0.2875, 0.1661, 0.3883], ["Ni", "1a", 0, 0, 0], ["Te", "2i", 0.0478, 0.6267, 0.362], ["Te", "2i", 0.4725, 0.8129, 0.1024], ["Cl", "2i", 0.1449, 0.3323, 0.0897], ["O", "2i", 0.1352, 0.8373, 0.4951], ["O", "2i", 0.1621, 0.0725, 0.8154], ["O", "2i", 0.2363, 0.5104, 0.4963], ["O", "2i", 0.3759, 0.0221, 0.1144], ["O", "2i", 0.4032, 0.7569, 0.3037]], "relaxed_in": "r²SCAN+U (U = 2.4 eV on Ni)", "starting_structure": "a calculated one from the Open Quantum Materials Database"}, "ground_state": {"method": "r²SCAN+U", "program": "our DFT code", "energy_above_hull_meV_per_atom": 0, "magnetic_order": "antiferromagnetic"}, "notes_on_the_results": {"notes": ["By Löwdin's projections, Cl's p orbital along the axis of Vzz holds 1.83 electrons, and the two across it 1.89 each on average. These counts move charge from anions to cations, so they compare only between sites with like neighbours, and to about 0.03 electron. In our tests an imbalance of under 0.2 electron followed the gradient poorly."]}, "run_times": {"this_property": ["Our DFT code, r²SCAN+U single point with electric field gradients (38 atoms, 60 k-points, spin-polarised): 2.0 min on 16 vCPUs (AMD EPYC).", "Our DFT code, r²SCAN+U single point (38 atoms, 60 k-points, spin-polarised): 2.5 min on 16 vCPUs (AMD EPYC).", "Together these used 73 vCPU-minutes."]}}